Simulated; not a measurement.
{"formula": "FeSb2", "space_group": "Pnnm", "property": "magnetic moments under pressure", "method": {"name": "r²SCAN, from cells of slightly less and more volume with the shape and atoms relaxed, at 0 K", "program": "dft", "known_error": "In our tests of r²SCAN on three strongly magnetic metals, the net moment's fall with pressure was within 12% of the measured one in two of them, but three times too small in YFe₂, and in 29 crystals whose d ln m/d ln V was 1 or more, another meta-GGA found no magnetic order in half, and typically differed by a factor of two in the rest."}, "notes": ["The values leave out spin–orbit coupling.", "The remaining notes are on the crystal's structure and ground state.", "r²SCAN puts the magnetic metals Cr, Fe and Co too low in energy beside many of their compounds, so one that has been made can seem unstable, most of all where that element is among its competing phases.", "r²SCAN can give a metal moments that are too large, or that the real one lacks, and can choose the wrong order."], "caution": "Some of these results are doubtful; see the notes after them.", "values": {"log_moment_slope_with_log_volume": null, "hydrostatic_bulk_modulus_GPa": null}, "structure": {"cell": {"a": 5.68, "b": 6.536, "c": 3.415}, "sites": [["Fe", "2a", 0, 0, 0], ["Sb", "4g", 0.1966, 0.3583, 0]], "relaxed_in": "r²SCAN", "starting_structure": "a measured one from the Crystallography Open Database"}, "measured": ["The measured bulk modulus is 84 GPa, by high-pressure x-ray diffraction, on a powder (Petrovic et al., arXiv:cond-mat/0504458, 2005).", "A bulk modulus that is fitted to volumes under pressure depends on how fast the fit lets it rise with pressure, and can be off by several per cent. At room temperature it also tends to lie below its value at 0 K."], "ground_state": {"method": "r²SCAN", "program": "dft", "energy_above_hull_meV_per_atom": 74, "magnetic_order": "ferrimagnetic"}, "notes_on_the_results": {"notes": ["Under pressure the energy jumps in a strained cell, as it does where the electrons end in another state, so the numbers that follow may be far off, and don't count as results. With 2% less and more volume (steps of 0.02 in ln V), and the shape and atoms relaxed, in the same magnetic order, the pressure changes by +0.45 and −1.86 GPa, which is a bulk modulus of 57.7 GPa. Each 1% of volume changes a by −0.20%, b by −0.05% and c by 1.25%. The integral of the spin density's size, which is 0.70 μB per atom, changes by +3.52% when squeezed and by +6.06% when stretched. Those make no single slope, as where the spin state changes. The squeezed side alone gives a d ln m/d ln V of −1.76 and the stretched side 3.03, and neither counts as a result.", "Its elastic constants didn't settle whether the structure is mechanically stable, and these results are for it with its symmetry kept.", "The remaining notes are on the crystal's structure and ground state.", "Its cell's c ends 7% longer than in the measured structure from which it began, which is beyond the usual error.", "In its magnetic order, a distortion strains the crystal by up to 0.4% and shifts atoms by up to 0.04 Å, which is averaged out in the structure that is given."]}, "run_times": {"this_property": ["r²SCAN relaxation in a fixed cell, 9 runs (6 atoms, 672 k-points, spin-polarised): from 23 s (1 step) to 46 s (4 steps) on 16 vCPUs (AMD EPYC), summing to 5.1 min."]}}